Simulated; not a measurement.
{"formula": "CsRuF5", "space_group": "C2/c", "property": "refractive index and optical absorption", "method": {"name": "r²SCAN by independent particles, moved to HSE06's gap, without excitons, local fields, phonons or spin–orbit coupling", "program": "dft", "known_error": "We have no test on magnets, and in our tests on 54 other crystals with direct gaps over 1.2 eV, it missed the refractive index measured below the gap by 3% on average."}, "notes": ["The onsets share the error of HSE06's gap. In our one test on a magnet of a 4d or 5d metal HSE06's gap was about 2 eV wider than the measured one, and in 44 magnetic insulators of 3d metals it missed by 0.7 eV on average.", "The remaining notes are on the crystal's structure and ground state.", "r²SCAN can choose the wrong magnetic order, or give one to a crystal that really has none."], "caution": "Some of these results are doubtful; see the notes after them.", "values": {"refractive_index_at_long_wavelengths": 1.66, "electronic_permittivity": 2.77, "refractive_index_at_589_nm": 1.73, "refractive_index_at_589_nm_by_polarisation": {"along b": 1.64, "perpendicular to the bc plane": 1.65, "along c": 1.88}, "birefringence_at_long_wavelengths": 0.129, "birefringence_at_589_nm": 0.24, "abbe_number": null, "onset_of_direct_absorption_at_1_per_μm_eV": 2.53, "onset_above_band_gap_eV": 0.02, "onset_of_direct_absorption_at_10_per_μm_eV": 2.97, "direct_absorption_at_589_nm_per_μm": 0, "efficiency_of_an_ideal_solar_cell_0.5_μm_thick_by_direct_absorption_percent": 6.7}, "structure": {"cell": {"a": 8.257, "b": 8.097, "c": 7.608, "beta": 93.7}, "sites": [["Cs", "4e", 0, 0.539, 0.25], ["Ru", "4a", 0, 0, 0], ["F", "4e", 0, -0.0774, 0.25], ["F", "8f", 0.0727, 0.2171, 0.0667], ["F", "8f", 0.2196, 0.061, 0.4945]], "relaxed_in": "r²SCAN", "starting_structure": "a calculated one from the Alexandria database"}, "ground_state": {"method": "r²SCAN", "program": "dft", "energy_above_hull_meV_per_atom": 40, "magnetic_order": "antiferromagnetic"}, "notes_on_the_results": {"notes": ["Every transition is moved up by 1.78 eV, which makes the least direct gap 2.51 eV, as in HSE06. That is also its band gap.", "The transition across r²SCAN's least direct gap is forbidden or nearly so: its Kane energy 2|p|²/m is under 0.01 eV. No transition at that point up to 3.0 eV higher has a mean Kane energy of 1 eV.", "Some polarisation reaches 1 per μm at 2.51 eV, but from 2.71 to 2.92 eV none does, and only at 3.57 eV do they all. The first polarisation lies nearly perpendicular to the ab plane and the last along b, 90° apart. In between, the strongest absorption falls back to 0.00 per μm, at 2.83 eV.", "Up to 10 eV, the mean ε₂, smoothed by 0.1 eV, has 6 peaks, of which the lowest in energy and the most prominent are 0.60 at 3.0 eV, 1.8 at 3.5 eV, 2.9 at 6.4 eV and 4.9 at 9.8 eV.", "The mean index rises by 0.1150 from 656 to 486 nm, for an Abbe number of 6.3, which doesn't count, since the crystal absorbs at or near those wavelengths.", "Sunlight (AM1.5G) offers 6.1 mA/cm² above the band gap of 2.51 eV, of which a film 500 nm thick on a mirror, with no reflection at its front, absorbs 3.3. With only the radiative loss of a perfect absorber with that gap, a film's efficiency would be 6.7%. That is as uncertain as the absorption near the edge.", "The shift exceeds the gap that it corrects, so the strength of the absorption near the edge is uncertain. Where that absorption is strong, the index is uncertain too, even at long wavelengths. In a magnet one shift for all transitions is crude, and those within an ion's own shell, which colour many such crystals, are missing.", "A weaker band lies below the main absorption, and the onset at 1 per μm may be either's.", "The remaining notes are on the crystal's structure and ground state.", "The crystal's relaxation moved far from the starting structure.", "The crystal lies 40 meV per atom above another structure of this formula, one built by analogy in space group P2_12_12_1.", "Against the structure on which the magnetic orders were first compared, the lowest one's relaxation shifts atoms by up to 0.11 Å.", "Without a U, the gap in r²SCAN of a compound with moments on an open d shell can be several times too narrow.", "The ground state leaves out spin–orbit coupling, which is strong on Ru, and can change or remove the moments, and with them the order and any gap."]}, "run_times": {"this_property": ["HSE06 single point with band energies (28 atoms, 3×3×3 k-mesh, bands at 7 k-points, spin-polarised): 36 s on 32 vCPUs (AMD EPYC).", "r²SCAN single point with independent-particle optics (28 atoms, 96 k-points, 48-point k-mesh for the optics, 240 bands, k·p interpolation between the k-points, spin-polarised): 69 s on 16 vCPUs (AMD EPYC).", "r²SCAN single point with independent-particle optics (28 atoms, 96 k-points, 1 k-point for the optics, 58 empty bands, spin-polarised): 32 s on 16 vCPUs (AMD EPYC).", "Together these used 46 vCPU-minutes."]}}